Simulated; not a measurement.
{"formula": "Y5As4S", "space_group": "Immm", "property": "orbital make-up of the electronic states", "method": {"name": "r²SCAN, with Löwdin's projections of the states", "program": "our DFT code", "known_error": "In our tests on 61 crystals, our DFT code and VASP agreed within 0.05 eV on a centre and 1 point on a share nine times in ten, but another choice of orbitals often changes a share by 10 to 60% of itself, and typically moves a centre by 0.1 eV, or by 0.3 for an early metal's d and 0.7 for a metal's p."}, "notes": ["Our DFT code projects the states on free atoms' orbitals, made orthogonal by Löwdin's method, and our own script averages over energy, so counts and shares are approximate.", "A shell's centre is the mean energy of the middle 80% of its filled states, over all its element's atoms, and its marks are the means around their 10% and 90% points. Its count includes its share of the bonds, so a formally empty shell has one too.", "Energies are from the Fermi level, and states are counted down to −17 eV. A shell may have gaps between its marks, so its centre is a mean and needn't be a level. Weight in a distant band can pull a mark far out, and the centre too.", "Densities of states are of both spins, and are converged to about 5%, except beside narrow peaks and in dips. Those at the Fermi level are averaged over about 0.1 eV, so beside a steep edge they take in its tail.", "The rest of the states lies in shells that aren't named, such as most elements' outer s, or in no orbital, as between the atoms. Most metals' empty p shells aren't projected on, so their neighbours' counts and shares take in part of that weight.", "The d shell of Y is wide enough to take in part of the neighbours' states, so its weight in the filled states and at the Fermi level can be too high."], "structure": {"cell": {"a": 4.084, "b": 5.764, "c": 20.393}, "sites": [["Y", "2a", 0, 0, 0], ["Y", "4i", 0, 0, 0.2002], ["Y", "4i", 0, 0, 0.3992], ["As", "4j", 0.5, 0, 0.0986], ["As", "4j", 0.5, 0, 0.3015], ["S", "2d", 0.5, 0, 0.5]], "relaxed_in": "r²SCAN", "starting_structure": "a calculated one from the Alexandria database"}, "values": {"filled_shells": {"Y 4d": {"electrons_per_atom": 2.0, "centre_eV": null, "lower_mark_eV": null, "upper_mark_eV": -1.3}, "As 4s": {"electrons_per_atom": 1.5, "centre_eV": -11.07, "lower_mark_eV": -11.5, "upper_mark_eV": -10.6}, "As 4p": {"electrons_per_atom": 4.0, "centre_eV": -2.98, "lower_mark_eV": -4.3, "upper_mark_eV": -1.9}, "S 3p": {"electrons_per_atom": 4.8, "centre_eV": -4.96, "lower_mark_eV": -5.6, "upper_mark_eV": -3.5}}, "states_at_the_fermi_level_per_eV_per_atom": 0.18, "mean_states_per_eV_per_atom_in_ranges_from_the_fermi_level": {"−1.5 to 0 eV": 0.099, "−0.3 to 0 eV": 0.16, "0 to 0.3 eV": 0.22, "0 to 1.5 eV": 0.38}, "shares_at_the_fermi_level_percent": {"Y 4d": 80, "As 4p": 13, "S 3p": 2, "the rest": 4}, "states_at_the_fermi_level_per_eV_per_atom_of_its_element": {"Y 4d": 0.3, "As 4s": 0.001, "As 4p": 0.061, "S 3p": 0.033}}, "ground_state": {"method": "r²SCAN", "program": "our DFT code", "energy_above_hull_meV_per_atom": 5, "magnetic_order": "none"}, "notes_on_the_results": {"notes": ["Part of Y 4d lies far down, among the s bands, which pull its lower mark down to −9.6 eV, and can pull its centre too, which comes out at −3.61 eV, so neither is given as a value.", "Within 1.5 eV of the Fermi level the density of states, per eV and atom and averaged over about 0.1 eV, is highest (0.60) at the upper end of that range. Within 1.5 eV of the Fermi level it is lowest (0.042) at −1.00 eV.", "The remaining notes are on the crystal's structure and ground state.", "The crystal lies 5 meV per atom above another structure of this formula, one built by analogy with a form of Y₅P₄S, in space group I4/m."]}, "run_times": {"this_property": ["Our DFT code, r²SCAN single point with density of states (10 atoms, 9×9×9 k-mesh, 16×16×16 k-mesh for the density of states): 60 s on 16 vCPUs (AMD EPYC)."]}}